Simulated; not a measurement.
{"formula": "LaZnGeBr", "space_group": "R-3m", "property": "spin–orbit splittings at the band edges", "method": {"name": "r²SCAN with spin–orbit coupling", "program": "dft", "known_error": "In our tests on 11 semiconductors with no atom heavier than tellurium, r²SCAN's split-off energies were typically 5% under the measured ones (in Carrier and Wei, arXiv:cond-mat/0403409), while its gaps are usually too narrow, and its spin splittings have had only one test against measurement (Sakano et al., arXiv:1205.3005)."}, "notes": ["The bands, and so the gap, were made self-consistent with spin–orbit coupling, with no atom moved.", "The crystal has an inversion, which with time reversal keeps every level twofold, so no band's spins are split.", "Coordinates of k are in the reciprocal axes of the conventional cell."], "caution": "The crystal's structure or ground state is in some doubt; see the notes after the results.", "values": {"r²SCAN_gap_without_the_coupling_eV": 0.66, "r²SCAN_gap_with_the_coupling_eV": 0.63, "valence_top_at": "Γ", "conduction_bottom_at": "zone-boundary point k = (0.5, 0, 0.5)", "valence_spin_splitting_meV": 0, "valence_spin_splitting_coefficient_α_eV_Å": 0, "conduction_spin_splitting_meV": 0, "conduction_spin_splitting_coefficient_α_eV_Å": 0}, "structure": {"cell": {"a": 4.293, "c": 40.071}, "sites": [["La", "6c", 0, 0, 0.0828], ["Zn", "6c", 0, 0, 0.3091], ["Ge", "6c", 0, 0, 0.3741], ["Br", "6c", 0, 0, 0.2044]], "relaxed_in": "r²SCAN+rVV10", "starting_structure": "a calculated one from the Alexandria database"}, "ground_state": {"method": "r²SCAN+rVV10", "program": "dft", "energy_above_hull_meV_per_atom": 53, "magnetic_order": "none"}, "notes_on_the_results": {"notes": ["Without the coupling, neither edge is a threefold level that lies clear of the other bands, so no split-off energy is given.", "The remaining notes are on the crystal's structure and ground state.", "At its size, the gap in r²SCAN+rVV10 is typically 20 to 40% too narrow, by our tests, and can be under half the real one."]}, "run_times": {"this_property": ["r²SCAN single point, 2 runs (8 atoms): 9 s (64 k-points) and 9 s (196 k-points) on 4 vCPUs (Intel Xeon).", "r²SCAN single point with band energies, 2 runs (8 atoms, 98 k-points): 11 s (bands at 20 k-points) and 28 s (bands at 89 k-points) on 4 vCPUs (Intel Xeon).", "r²SCAN+SOC single point with band energies (8 atoms, 100 k-points, with a search for the band edges over many further k-points): 12 s on 16 vCPUs (Intel Xeon).", "Together these used 7.0 vCPU-minutes."]}}